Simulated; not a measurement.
{"formula": "Tl3YbCl6", "space_group": "P2_1/c", "property": "relaxed structure and formation energy", "method": {"name": "r²SCAN+rVV10", "program": "our DFT code", "known_error": "On compounds with a large volume per atom in our tests, it missed measured formation enthalpies by 0.06 eV per atom and volumes by 1.7% on average. Its competing phases and elements may have used any of our builds. Put on one zero, their energies agreed within 0.13 meV per atom in nine of ten, but about one magnetic run in fifty ended in another state."}, "notes": ["The values with spin–orbit coupling rest on a further run, with no atom moved and the spins started along c. All the others leave it out. In our tests on six compounds, our DFT code and VASP differed by 0.01 eV per atom on average in the coupling's effect on the formation energy.", "The hull is built from a list of measured and predicted phases of these elements, in the same method. Most of those were relaxed by a learned potential and then loosely by DFT, which in a few left the potential's cell as it was.", "Without spin–orbit coupling, which lowers free atoms of Tl, Pb, Bi and Po, the cohesive energy is too high.", "A label such as Tl1 counts that element's sites, in the structure's order.", "The formation energy is relative to hcp Tl, fcc Yb and Cl₂ molecules.", "Our list of phases has no other structure of this formula, so none was compared.", "r²SCAN binds trivalent Yb too weakly, by about 0.6 eV for each Yb atom beyond its usual error, and divalent YbCl₂ by 0.4, in our tests against measurement. It also puts Yb's filled 4f levels too high, which narrows the gap of a compound of divalent Yb or closes it.", "Its gap is called direct or indirect in the zone of the magnetic cell, which is twice as large as the crystal's primitive cell and folds its bands.", "Beside the open 4f shell of trivalent Ce, Eu or Yb, the gap in r²SCAN+rVV10 usually opens at the 4f levels, and was 4 to 8 times too narrow in our tests on five oxides.", "r²SCAN+rVV10 can choose the wrong magnetic order, or give one to a crystal that really has none."], "caution": "Some of these results are doubtful; see the notes after them.", "values": {"formation_energy_eV_per_atom": -1.714, "energy_above_hull_meV_per_atom": 0, "cohesive_energy_eV_per_atom": 3.43, "band_gap_eV": 0.26, "gap_is_direct": false, "least_direct_gap_eV": 0.29, "density_g_per_cm3": 5.54, "volume_Å3_per_atom": 29.92, "magnetic_order": "antiferromagnetic", "kind_of_order_is_decided_in_this_method": true, "net_moment_μB_per_formula_unit": 0.0, "formation_energy_with_spin_orbit_eV_per_atom": -1.669, "band_gap_with_spin_orbit_eV": 0.26, "dimensions_of_bonding": 3, "is_polar": false, "nearest_neighbours_Å": {"Yb–Cl": 2.6, "Tl–Cl": 3.07}, "neighbours": {"Tl1": "6 Cl (2 at 3.08, 2 at 3.14 and 2 at 3.15 Å) [TlCl₆ octahedron, angles 79 to 101°]", "Tl2": "7 Cl at 3.07 to 3.46 Å [1 more Cl at 3.89 Å]", "Yb": "6 Cl (4 at 2.60 and 2 at 2.61 Å) [YbCl₆ octahedron]", "Cl1": "1 Yb at 2.61 Å and 4 Tl at 3.14 to 3.46 Å", "Cl2": "1 Yb at 2.60 Å and 3 Tl (1 at 3.15, 1 at 3.25 and 1 at 3.34 Å)", "Cl3": "1 Yb at 2.60 Å and 3 Tl (1 at 3.07, 1 at 3.08 and 1 at 3.18 Å)"}, "lowest_mixture_of_other_formulas": [{"formula": "Tl5Yb3Cl12", "space_group": "P-62m", "share_of_atoms": 0.667, "formation_energy_eV_per_atom": -1.995, "structure_is_by_analogy": true}, {"formula": "Tl2Cl3", "space_group": "Pnma", "share_of_atoms": 0.333, "formation_energy_eV_per_atom": -1.147, "structure_is_from": "the Materials Project"}], "energy_above_that_mixture_meV_per_atom": -2}, "structure": {"cell": {"a": 7.039, "b": 8.195, "c": 12.056, "beta": 120.62}, "sites": [["Tl", "2a", 0, 0, 0], ["Tl", "4e", 0.2001, 0.0904, 0.7461], ["Yb", "2d", 0.5, 0, 0.5], ["Cl", "4e", 0.1458, 0.1553, 0.4574], ["Cl", "4e", 0.2877, 0.7241, 0.4299], ["Cl", "4e", 0.4119, 0.0605, 0.2667]], "relaxed_in": "r²SCAN+rVV10", "before_relaxation": {"source": "a guess, made by putting other elements into another crystal's structure, and relaxing or resizing it with learned potentials", "space_group": "P2_1/c", "cell": {"a": 7.296, "b": 8.083, "c": 12.602, "beta": 122.49}, "sites": [["Tl", "2a", 0, 0, 0], ["Tl", "4e", 0.2078, 0.0772, 0.7403], ["Yb", "2d", 0.5, 0, 0.5], ["Cl", "4e", 0.1603, 0.1652, 0.4581], ["Cl", "4e", 0.2656, 0.7295, 0.4243], ["Cl", "4e", 0.4003, 0.0578, 0.2717]]}}, "notes_on_the_results": {"notes": ["DFT reaches this structure both by itself and after a learned potential has taken the relaxation's first steps. No distortion of lower symmetry was looked for, except any that an order of spins or orbitals brings, so the crystal may be unstable against one.", "Through its 6 Cl, Tl1 shares faces with 2 Tl, edges with 2 Tl, and corners with 4 Tl (Tl–Cl–Tl 106 to 121°) and 6 Yb. Through its 7 Cl, Tl2 shares a face with 1 Tl, edges with 4 Tl and 3 Yb, and corners with 6 Tl and 1 Yb. Through its 6 Cl, Yb shares edges with 6 Tl, and corners with 8 Tl.", "Spin–orbit coupling changes the gap by at most a third, and on average narrows the direct gaps by under a third of the least one, so the bands are taken not to be inverted by it. Its band edges weren't searched for again with spin–orbit coupling, so its gap with that may be too wide."]}, "run_times": {"relaxation_and_ground_state": ["The learned potential PET-MAD, first guess at the structure, which DFT may not use (20 atoms): 11 s on 4 vCPUs (AMD EPYC).", "Our DFT code, r²SCAN+rVV10 single point, 12 runs (spin-polarised): from 11 s (20 atoms, 24 k-points, light settings) to 89 s (20 atoms, 96 k-points) on 16 vCPUs (Intel Xeon), summing to 5.8 min.", "Our DFT code, r²SCAN+rVV10 single point (20 atoms, 24 k-points, light settings): 11 s on 4 vCPUs (AMD EPYC).", "Our DFT code, r²SCAN+rVV10 relaxation, 7 runs (spin-polarised): from 31 s (20 atoms, 72 k-points, 2 steps) to 98 s (40 atoms, 36 k-points, 2 steps) on 16 vCPUs (Intel Xeon), summing to 7.1 min.", "Our DFT code, r²SCAN+rVV10 relaxation, 2 runs (40 atoms, spin-polarised): 17 min (36 k-points, 2 steps) and 28 min (18 k-points, 8 steps) on 32 vCPUs (Intel Xeon).", "Our DFT code, r²SCAN+rVV10 single point with band energies, 3 runs (40 atoms, spin-polarised): from 63 s (12 k-points, bands at 13 k-points) to 4.6 min (36 k-points, bands at 54 k-points) on 16 vCPUs (Intel Xeon), summing to 7.2 min.", "Our DFT code, r²SCAN+rVV10+SOC single point with band energies (40 atoms, 12 k-points, bands at 13 k-points): 6.7 min on 16 vCPUs (Intel Xeon).", "Together these used 31 vCPU-hours."]}}